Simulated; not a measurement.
{"formula": "AgNbO3", "space_group": "Pbcm", "property": "the band gap in LAK, TASK, mTASK or HLE17, semilocal stand-ins for a hybrid", "method": {"name": "a meta-GGA made for gaps, starting from the crystal as relaxed in r²SCAN", "program": "VASP 6.6.1", "settings": {"functional": "HLE17"}, "run_in": "HLE17", "in_general": "Each meta-GGA is self-consistent on the ground state's structure and magnetic order, without spin–orbit coupling. Against measured gaps, our mean signed errors for s–p semiconductors and for insulators over 4.5 eV were: TASK +0.1 and −0.5 eV, mTASK +0.4 and +0.5, LAK −0.2 and −2.4, HLE17 −0.3 and −1.7, and r²SCAN −0.6 and −2.5. All were low for oxides with empty d shells, and TASK averaged −0.7 in oxides and fluorides. VASP gives the levels, and our own scripts find the band edges. Any check in GPAW calls Libxc through a wrapper of our own for LAK and HLE17, and makes some of its PAW files afresh.", "caveats": ["HLE17's authors scaled its exchange and correlation empirically, partly to match semiconductors' measured band gaps, and this crystal may have been among those used."]}, "values": {"band_gap_in_HLE17_in_eV": 2.1, "excess_of_the_least_direct_gap_over_the_band_gap_in_HLE17_in_eV": 0.05}, "structure": {"cell": {"a": 5.575, "b": 5.639, "c": 15.579}, "sites": [["Ag", "4c", 0.2414, 0.25, 0], ["Ag", "4d", 0.2377, 0.2201, 0.25], ["Nb", "8e", 0.2565, 0.7182, 0.125], ["O", "4c", 0.8088, 0.25, 0], ["O", "4d", 0.3052, 0.7714, 0.25], ["O", "8e", 0.0415, 0.034, 0.6398], ["O", "8e", 0.461, 0.0413, 0.1102]], "relaxed_in": "r²SCAN", "starting_structure": "a measured one from the Crystallography Open Database"}, "notes_on_the_results": {"notes": ["Band gap in HLE17, by VASP, on the structure that r²SCAN gave: 2.10 eV, indirect, from a point near k = (0.37, 0.13, 0) to the zone-boundary point k = (0.5, 0.5, 0). The least direct gap is 2.15 eV, at a point near k = (0.48, 0.47, 0). Here k is in the reciprocal axes of the conventional cell.", "Band gap in r²SCAN itself, by our DFT code in the ground state: 2.09 eV, indirect, from a point near k = (0.45, 0.15, 0) to a point near k = (0.5, 0.48, 0)."]}, "run_times": {"this_calculation": ["VASP, HLE17 ground state and band-edge search (40 atoms, 18 k-points): 42 min on 16 vCPUs (Intel Xeon)."]}}